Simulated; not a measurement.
{"formula": "AuSnSbTe3", "space_group": "P2_1/m", "property": "spin–orbit splittings at the band edges", "method": {"name": "r²SCAN with spin–orbit coupling", "program": "dft", "known_error": "In our tests on 11 semiconductors with no atom heavier than tellurium, r²SCAN's split-off energies were typically 5% under the measured ones (in Carrier and Wei, arXiv:cond-mat/0403409), while its gaps are usually too narrow, and its spin splittings have had only one test against measurement (Sakano et al., arXiv:1205.3005)."}, "notes": ["The bands, and so the gap, were made self-consistent with spin–orbit coupling, with no atom moved.", "The crystal has an inversion, which with time reversal keeps every level twofold, so no band's spins are split.", "Coordinates of k are in the reciprocal axes of the conventional cell.", "The remaining notes are on the crystal's structure and ground state.", "Without spin–orbit coupling, a narrow gap in r²SCAN+rVV10 of a compound of Sb, Te, Hg or Tl can be too wide as well as too narrow."], "values": {"r²SCAN_gap_without_the_coupling_eV": 0.39, "r²SCAN_gap_with_the_coupling_eV": 0.36, "valence_top_at": "near k = (0.08, 0.05, −0.1)", "conduction_bottom_at": "near k = (0.28, 0.39, 0.42)", "valence_spin_splitting_meV": 0, "valence_spin_splitting_coefficient_α_eV_Å": 0, "conduction_spin_splitting_meV": 0, "conduction_spin_splitting_coefficient_α_eV_Å": 0}, "structure": {"cell": {"a": 8.457, "b": 4.308, "c": 10.024, "beta": 101.34}, "sites": [["Au", "2e", 0.0767, 0.25, 0.082], ["Sn", "2e", 0.1768, 0.25, 0.804], ["Sb", "2e", 0.6659, 0.25, 0.638], ["Te", "2e", 0.0777, 0.25, 0.3579], ["Te", "2e", 0.5869, 0.25, 0.3426], ["Te", "2e", 0.7152, 0.25, 0.9688]], "relaxed_in": "r²SCAN+rVV10", "starting_structure": "a calculated one from the Alexandria database"}, "ground_state": {"method": "r²SCAN+rVV10", "program": "dft", "energy_above_hull_meV_per_atom": 84, "magnetic_order": "none"}, "notes_on_the_results": {"notes": ["Without the coupling, neither edge is a threefold level that lies clear of the other bands, so no split-off energy is given."]}, "run_times": {"this_property": ["r²SCAN single point, 2 runs (12 atoms): 11 s (30 k-points) and 28 s (120 k-points) on 4 vCPUs (AMD EPYC).", "r²SCAN single point with band energies, 4 runs (12 atoms, 60 k-points): from 13 s (bands at 45 k-points) to 20 s (bands at 99 k-points) on 16 vCPUs (AMD EPYC), summing to 70 s.", "r²SCAN single point with band energies (12 atoms, 60 k-points, bands at 30 k-points): 28 s on 4 vCPUs (AMD EPYC).", "r²SCAN+SOC single point with band energies (12 atoms, 48 k-points, with a search for the band edges over many further k-points): 23 s on 16 vCPUs (AMD EPYC).", "Together these used 29 vCPU-minutes."]}}